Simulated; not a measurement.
{"formula": "FrV2Cl8", "space_group": "C2/m", "property": "band gap", "method": {"name": "HSE06, without phonons or spin–orbit coupling", "program": "The DFT code, with its own PAW data", "known_error": "In our tests on 44 magnetic insulators of 3d metals, HSE06 missed the measured gap, mostly an edge of absorption, by 0.7 eV on average, and was usually too wide."}, "notes": ["HSE06 can hold up moments and open a false gap in a compound that is really a metal, as many with one d electron or a mixed valence are.", "HSE06 with spin–orbit coupling isn't set up here for magnets.", "Spin–orbit coupling, which is left out, may change this gap.", "The remaining notes are on the crystal's structure and ground state.", "Nearly all the compounds of Fr from which the hull is built are copies of like elements' compounds, so a missing competing phase is likelier than usual.", "r²SCAN+U+rVV10 can choose the wrong magnetic order, or give one to a crystal that really has none."], "caution": "The crystal's structure or ground state is in some doubt; see the notes after the results.", "structure": {"cell": {"a": 12.101, "b": 6.898, "c": 9.295, "beta": 116.06}, "sites": [["Fr", "2a", 0, 0, 0], ["V", "4i", 0.2289, 0, 0.6891], ["Cl", "4i", 0.1511, 0, 0.4278], ["Cl", "4i", 0.4292, 0, 0.7897], ["Cl", "8j", 0.1729, 0.2523, 0.7819]], "relaxed_in": "r²SCAN+U+rVV10 (U = 1 eV on V)", "starting_structure": "a guess, made by putting other elements into another crystal's structure, with its cell estimated from like compounds, by learned potentials and a fit to DFT's volumes"}, "values": {"band_gap_eV": 0.18, "gap_type": null, "least_direct_gap_eV": null, "band_gap_with_spin_orbit_eV": null, "sizes_of_the_largest_moments_within_atomic_spheres_μB": {"V": 1.68}}, "ground_state": {"method": "r²SCAN+U+rVV10", "program": "dft", "energy_above_hull_meV_per_atom": 87, "band_gap_eV": 0.0, "band_gap_with_spin_orbit_eV": 0.0, "magnetic_order": "ferromagnetic"}, "notes_on_the_results": {"notes": ["By itself the majority spin has a gap of 0.18 eV, and the minority spin one of 2.99.", "The band edges were sought over the whole zone, but the least direct gap wasn't.", "HSE06's state is the lowest that the DFT code found in a search among other orbitals, spin states and valences, in the ground state's cell and magnetic order.", "It lies 1.5 meV per atom below the state that HSE06 reaches without a search, which has no gap.", "So the result hangs on a very small difference in energy.", "Atoms of V whose moments are alike in size in r²SCAN+U+rVV10, at about 1.32 μB, have from 1.03 to 1.68 μB in it.", "Its electrons have less symmetry than the structure, which wasn't relaxed in that state.", "A distortion would probably widen the gap.", "The search can miss a lower state, and doesn't try orders of the charges or orbitals that need a larger cell.", "The gap is from a k-mesh of 48 points, and changes by under 1% on one of 144.", "The remaining notes are on the crystal's structure and ground state.", "The crystal's relaxation moved far from the starting structure.", "The ground state's Fermi level lies about 0.1 eV below a gap of about 1.5 eV, with 1 hole between them for every 11 atoms.", "The crystal comes out as a metal with its U, which suits insulators: a U favours moments, and an order of charges or orbitals that would open a gap can be missed."]}, "run_times": {"this_property": ["HSE06 single point (11 atoms, 48 k-points, spin-polarised): 20 s on 16 vCPUs (Intel Xeon).", "HSE06 search for a lower state of the electrons (11 atoms, 48 k-points, spin-polarised): 4.3 min on 16 vCPUs (Intel Xeon).", "HSE06 single point with a search for the band edges (11 atoms, 48 k-points, spin-polarised): 34 s on 16 vCPUs (Intel Xeon).", "HSE06 single point with a search for the band edges, on a denser k-mesh (11 atoms, 144 k-points, spin-polarised): 1.7 min on 16 vCPUs (Intel Xeon).", "Together these used 1.8 vCPU-hours."]}}